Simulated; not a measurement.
{"formula": "NiPt3", "space_group": "Imm2", "property": "orbital make-up of the electronic states", "method": {"name": "r²SCAN, with Löwdin's projections of the states", "program": "our DFT code", "known_error": "In our tests on 61 crystals, our DFT code and VASP agreed within 0.05 eV on a centre and 1 point on a share nine times in ten, but another choice of orbitals often changes a share by 10 to 60% of itself, and typically moves a centre by 0.1 eV, or by 0.3 for an early metal's d and 0.7 for a metal's p."}, "notes": ["Our DFT code projects the states on free atoms' orbitals, made orthogonal by Löwdin's method, and our own script averages over energy, so counts and shares are approximate.", "A shell's centre is the mean energy of the middle 80% of its filled states, over all its element's atoms, and its marks are the means around their 10% and 90% points. Its count includes its share of the bonds, so a formally empty shell has one too.", "Energies are from the Fermi level, and states are counted down to −12 eV. A shell may have gaps between its marks, so its centre is a mean and needn't be a level. Weight in a distant band can pull a mark far out, and the centre too.", "Densities of states are of both spins, and are converged to about 5%, except beside narrow peaks and in dips. Those at the Fermi level are averaged over about 0.1 eV, so beside a steep edge they take in its tail.", "The rest of the states lies in shells that aren't named, such as most elements' outer s, or in no orbital, as between the atoms. Most metals' empty p shells aren't projected on, so their neighbours' counts and shares take in part of that weight.", "These states are calculated without spin–orbit coupling, which would split Pt 5d.", "The remaining notes are on the crystal's structure and ground state.", "r²SCAN can give a metal moments that are too large, or that the real one lacks, and can choose the wrong order."], "structure": {"cell": {"a": 2.719, "b": 9.105, "c": 4.687}, "sites": [["Ni", "2a", 0, 0, 0], ["Pt", "2b", 0, 0.5, 0.0098], ["Pt", "4d", 0, 0.2542, 0.6702]], "relaxed_in": "r²SCAN", "starting_structure": "a calculated one from the Alexandria database"}, "values": {"filled_shells": {"Ni 3d": {"electrons_per_atom": 8.7, "centre_eV": -2.23, "lower_mark_eV": -4.3, "upper_mark_eV": -0.7}, "Pt 5d": {"electrons_per_atom": 9.0, "centre_eV": -3.52, "lower_mark_eV": -6.2, "upper_mark_eV": -0.8}}, "states_at_the_fermi_level_per_eV_per_atom": 0.95, "mean_states_per_eV_per_atom_in_ranges_from_the_fermi_level": {"−1.5 to 0 eV": 1.41, "−0.3 to 0 eV": 1.08, "0 to 0.3 eV": 0.91, "0 to 1.5 eV": 0.62}, "shares_at_the_fermi_level_percent": {"Pt 5d": 73, "Ni 3d": 19, "the rest": 9}, "states_at_the_fermi_level_per_eV_per_atom_of_its_element": {"Ni 3d": 0.7, "Pt 5d": 0.92}}, "ground_state": {"method": "r²SCAN", "program": "our DFT code", "energy_above_hull_meV_per_atom": 76, "magnetic_order": "ferromagnetic"}, "notes_on_the_results": {"notes": ["Within 1.5 eV of the Fermi level the density of states, per eV and atom and averaged over about 0.1 eV, is highest (1.61) at −0.95 eV. Within 1.5 eV of the Fermi level it is lowest (0.30) at the upper end of that range.", "The remaining notes are on the crystal's structure and ground state.", "Another structure of this formula, one built by analogy with a form of CoPt₃, in space group R-3m, lies 73 meV per atom below the crystal."]}, "run_times": {"this_property": ["Our DFT code, r²SCAN single point with density of states (4 atoms, 14×14×14 k-mesh, 25×25×25 k-mesh for the density of states, spin-polarised): 2.2 min on 16 vCPUs (AMD EPYC)."]}}